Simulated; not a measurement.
{"formula": "Co3Ir", "space_group": "Pmmn", "property": "magnetic moments under pressure", "method": {"name": "r²SCAN, from cells of slightly less and more volume with the shape and atoms relaxed, at 0 K", "program": "dft", "known_error": "In our tests of r²SCAN on three strongly magnetic metals, the net moment's fall with pressure was within 12% of the measured one in two of them, but three times too small in YFe₂, and in 29 crystals whose d ln m/d ln V was 1 or more, another meta-GGA found no magnetic order in half, and typically differed by a factor of two in the rest."}, "notes": ["The values leave out spin–orbit coupling.", "The remaining notes are on the crystal's structure and ground state.", "r²SCAN puts the magnetic metals Cr, Fe and Co too low in energy beside many of their compounds, so one that has been made can seem unstable, most of all where that element is among its competing phases.", "The magnetic orders were compared without spin–orbit coupling, which is strong on Ir, and can change which is lowest.", "r²SCAN can give a metal moments that are too large, or that the real one lacks, and can choose the wrong order."], "values": {"log_moment_slope_with_log_volume": 0.68, "hydrostatic_bulk_modulus_GPa": 246}, "structure": {"origin_choice": 2, "cell": {"a": 4.127, "b": 5.147, "c": 4.437}, "sites": [["Co", "2a", 0.25, 0.25, 0.1783], ["Co", "4e", 0.25, 0.4989, 0.6631], ["Ir", "2b", 0.25, 0.75, 0.165]], "relaxed_in": "r²SCAN", "starting_structure": "a calculated one from the Alexandria database"}, "ground_state": {"method": "r²SCAN", "program": "dft", "energy_above_hull_meV_per_atom": 19, "magnetic_order": "ferromagnetic"}, "notes_on_the_results": {"notes": ["With 2% less and more volume (steps of 0.02 in ln V), and the shape and atoms relaxed, in the same magnetic order, the pressure changes by +5.13 and −4.69 GPa, which is a bulk modulus of 246 GPa. Each 1% of volume changes a by 0.35%, b by 0.35% and c by 0.30%.", "The integral of the spin density's size, which is 1.85 μB per atom, changes by −1.41% when squeezed and by +1.32% when stretched, so d ln m/d ln V is 0.68. The net moment changes by −0.081 and +0.075 μB per formula unit."]}, "run_times": {"this_property": ["r²SCAN relaxation in a fixed cell, 8 runs (8 atoms, 896 k-points, spin-polarised): from 16 s (2 steps) to 32 s (4 steps) on 16 vCPUs (AMD EPYC), summing to 3.2 min."]}}